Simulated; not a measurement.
{"formula": "Cs2I4O11", "space_group": "P2_1/c", "property": "point defect", "of": {"defect": "Sr on Cs's site", "site": ["Cs", "4e", 0.37, 0.2474, 0.4288]}, "method": {"name": "r²SCAN supercell at one k-point, searched from several starting structures in PBEsol, corrected for its size, and set against HSE06's band edges", "program": "VASP 6.6.1, with our DFT code for the band edges and the permittivity, and pydefect 0.10.1 for the correction"}, "notes": ["Charges from +1 to −1 were calculated, in a supercell of 136 atoms whose images lie 14.8 Å apart. There, at one mean-value k-point, away from Γ, VASP relaxed twelve defect structures with PBEsol, and then, with r²SCAN, the best at each charge that the defect held. A relaxation stops, often at its first step in the second functional, once it is predicted to gain under 4 meV more in the first or 8 meV in the second, and that gain is counted. One that runs out of steps may have up to 50 meV left. The size correction (after Kumagai and Oba) uses a static permittivity of 9 to 34 by axis. Of two sites it is on the one that is lowest at a charge of +1, by 0.09 eV in PBEsol. Its other charges were started only there, and on another site its levels may differ.", "This Sr has its usual valence at a charge of +1, so at −1 the last electrons may be trapped on the host's atoms beside it. Only the nearest neighbours are listed, so longer bonds may be left out. HSE06 often makes so wide a gap too narrow, by a few tenths of an eV or, in the widest, by over 2 eV, so levels may lie further from one edge or both than is given, and one just inside the true gap may be missed. The edges' error also passes into the formation energies of charged states, and of those with a shallow or localised carrier.", "The remaining notes are on the crystal's structure and ground state.", "The gap in r²SCAN is typically 20 to 30% too narrow, by our tests."], "structure": {"cell": {"a": 12.818, "b": 7.474, "c": 16.241, "beta": 121.85}, "sites": [["Cs", "4e", 0.1247, 0.2459, 0.0606], ["Cs", "4e", 0.37, 0.2474, 0.4288], ["I", "4e", 0.009, 0.5166, 0.2343], ["I", "4e", 0.2324, 0.7207, 0.731], ["I", "4e", 0.27, 0.7232, 0.4953], ["I", "4e", 0.4929, 0.037, 0.738], ["O", "4e", 0.0613, 0.7455, 0.7202], ["O", "4e", 0.0776, 0.5317, 0.8936], ["O", "4e", 0.1074, 0.1147, 0.2501], ["O", "4e", 0.1583, 0.6781, 0.6033], ["O", "4e", 0.1635, 0.548, 0.4208], ["O", "4e", 0.2371, 0.5387, 0.2347], ["O", "4e", 0.3286, 0.7066, 0.9201], ["O", "4e", 0.3867, 0.1142, 0.2433], ["O", "4e", 0.3975, 0.0349, 0.6078], ["O", "4e", 0.3979, 0.5791, 0.5774], ["O", "4e", 0.4109, 0.7452, 0.7521]], "relaxed_in": "r²SCAN", "starting_structure": "a measured one from the Crystallography Open Database"}, "values": {"host_band_gap_eV": 4.33, "stable_charges": [1, -1], "transition_levels": [{"charges": "+1/-1", "above_valence_band_eV": 2.66, "below_conduction_band_eV": 1.67}], "formation_energy_with_fermi_level_at_valence_band_top_eV": {"+1": -0.23, "0": 2.88, "-1": 5.08}, "formation_energy_with_fermi_level_in_mid_gap_eV": 1.94, "growth_for_these_energies": {"chemical_potentials_from_elements_at_0_K_eV": {"Sr": -8.29, "Cs": -4.14}, "in_equilibrium_with": ["solid CsIO₃ from the Materials Project", "solid Sr(IO₃)₂"]}, "capture_of_a_carrier": {"charge_before": -1, "captures": "hole", "zero_phonon_line_eV": 2.21, "relaxation_energy_eV": 1.14, "mean_phonon_energy_meV": null, "huang_rhys_factor": null, "classical_barrier_to_nonradiative_capture_eV": null, "emission_peak_if_radiative_eV": 1.07, "emission_width_at_300_K_eV": 0.62}}, "ground_state": {"method": "r²SCAN", "program": "our DFT code", "energy_above_hull_meV_per_atom": 0, "magnetic_order": "none"}, "notes_on_the_results": {"notes": ["Aligned by the mean electrostatic potential, HSE06's valence-band top lies 0.59 eV below r²SCAN's, and its conduction-band bottom 0.26 eV above r²SCAN's, whose gap is 3.48 eV with the supercell's settings. These values leave out spin–orbit coupling, which narrows the ground state's gap by 0.07 eV. Unless it is said below, a deep level stays put while those edges move, so its depth changes by that edge's shift.", "The level (+1/−1) takes more than one electron at once (negative U), and there the charge 0 lies 0.45 eV higher.", "At a charge of +1, it has 6 O at 2.54 to 2.82 Å, where Cs had 9 O at 3.17 to 3.45 Å (of which 4 O are now 3.46 to 4.52 Å away), and lies 1.1 Å off the site. At a charge of −1, it has 7 O at 2.60 to 3.37 Å, where Cs had 9 O at 3.17 to 3.45 Å (of which 3 O are now 3.50 to 3.93 Å away), and lies 0.5 Å off the site, and one O atom has moved 1.7 Å towards the defect's site.", "By these energies the crystal can't form from I₂ and O₂ at 1000 K and 1 bar (−1.06 eV for I and −1.10 eV for O), so the growth that needs the least of those gases is taken, whether or not it is the best.", "At a charge of −1 the defect can capture a hole from the valence-band top, which frees 2.21 eV. The atoms then rearrange, by 22.2 amu^½ Å in mass-weighted distance, and give 1.14 eV to phonons, so the emission peaks at 1.07 eV. Of that relaxation, 0.22 eV is the correction for the cell's size, mostly for the ions' polarisation beyond it. The motion and its forces are only those within the cell. An atom moves by 1.5 Å or more, so that distance is too long if a like site lies nearer. By the forces that set off that motion, the phonons' mean energy is 38 meV, and so the Huang–Rhys factor is 30. That makes the band 0.49 eV wide at half its height in the cold, and 0.62 eV at 300 K. The two states' parabolas cross 0.25 eV up, which is the classical barrier to capture without light. Any error in HSE06's gap passes into these energies. This capture is at the level (0/−1), 2.21 eV above the valence-band top and 2.12 eV below the conduction-band bottom. That isn't among the levels above, since the state at a charge of 0 misses being stable by 0.45 eV where it comes nearest. In that state, with one unpaired electron and 50% of the atoms' spin on one I, it has 6 O at 2.52 to 2.83 Å, where Cs had 9 O at 3.17 to 3.45 Å (of which 4 O are now 3.53 to 4.29 Å away), and lies 0.9 Å off the site. One pair of parabolas doesn't describe so long a move, so the phonons' energy, the Huang–Rhys factor and the barrier can't be trusted. The hole is taken from its band's edge, though by this method it first traps itself in this crystal, by 0.73 eV, which would lower the zero-phonon line by as much. In our tests in GaN, this method's emission peaks were 0.15 to 0.9 eV too low.", "With the Fermi level less than 0.23 eV above the valence-band top its energy is below zero, so it would form until it had pushed the Fermi level back."], "on_the_method": {"known_error": "Twenty donors' levels were 0.15 eV from measured ones on average, but the seven deeper than 0.1 eV were 0.4 off and the worst 1.4; formation energies were 0.5 eV off for Schottky and Frenkel pairs, nearly all in halides, and a like calculation of neutral oxygen vacancies was 0.8 eV off."}}, "run_times": {"this_property": ["Our DFT code, r²SCAN single point (68 atoms, 12 k-points): 31 s on 16 vCPUs (Intel Xeon).", "Our DFT code, HSE06 single point with band energies (68 atoms, 4 k-points, bands at 2 k-points): 6.9 min on 32 vCPUs (Intel Xeon).", "Our DFT code, r²SCAN single point with band energies (68 atoms, 16 k-points, bands at 4 k-points): 35 s on 16 vCPUs (Intel Xeon).", "Our DFT code, r²SCAN DFPT Γ-point phonons, permittivity and Born charges with their ground state (68 atoms, 12 k-points, further k-points of its own for the field's response): 17 min on 16 vCPUs (Intel Xeon).", "pydefect, finite-size charge corrections, 12 runs: 2 to 3 s each on 4 vCPUs (AMD EPYC), summing to 27 s.", "Its runs, timed or not, include those on the perfect crystal, and any on an element, but not those behind its hull of competing phases."]}}